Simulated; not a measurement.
{"formula": "Ag2ClF2", "space_group": "Fddd", "property": "refractive index and optical absorption", "method": {"name": "r²SCAN by independent particles, moved to HSE06's gap, without excitons, local fields, phonons or spin–orbit coupling", "program": "dft", "known_error": "We have no test on magnets, and in our tests on 54 other crystals with direct gaps over 1.2 eV, it missed the refractive index measured below the gap by 3% on average."}, "notes": ["The onsets share the error of HSE06's gap. We have no test on such magnets, and in our tests on 44 magnetic insulators of 3d metals HSE06 missed the measured gap by 0.7 eV on average.", "The remaining notes are on the crystal's structure and ground state.", "r²SCAN can choose the wrong magnetic order, or give one to a crystal that really has none."], "caution": "Some of these results are doubtful; see the notes after them.", "structure": {"origin_choice": 2, "cell": {"a": 7.739, "b": 9.01, "c": 9.672}, "sites": [["Ag", "16f", 0.125, 0.4, 0.125], ["Cl", "8a", 0.125, 0.125, 0.125], ["F", "16g", 0.125, 0.125, 0.4842]], "relaxed_in": "r²SCAN", "starting_structure": "a calculated one from the Alexandria database"}, "values": {"refractive_index_at_long_wavelengths": 3.14, "electronic_permittivity": 11.0, "refractive_index_at_589_nm": 1.59, "refractive_index_at_589_nm_by_polarisation": {"along a": 1.35, "along b": 1.85, "along c": 1.57}, "birefringence_at_long_wavelengths": 2.463, "birefringence_at_589_nm": 0.495, "abbe_number": null, "onset_of_direct_absorption_at_1_per_μm_eV": 0.96, "onset_above_band_gap_eV": 0.06, "onset_of_direct_absorption_at_10_per_μm_eV": 1.1, "direct_absorption_at_589_nm_per_μm": 35, "efficiency_of_an_ideal_solar_cell_0.5_μm_thick_by_direct_absorption_percent": 28.4}, "ground_state": {"method": "r²SCAN", "program": "dft", "energy_above_hull_meV_per_atom": 10, "magnetic_order": "antiferromagnetic"}, "notes_on_the_results": {"notes": ["Every transition is moved up by 0.76 eV, which makes the least direct gap 0.96 eV, as in HSE06. The band gap in HSE06 is 0.90 eV, and without phonons nothing is absorbed between the two.", "The transition across r²SCAN's least direct gap is forbidden or nearly so: its Kane energy 2|p|²/m is under 0.01 eV. No transition at that point up to 3.0 eV higher has a mean Kane energy of 1 eV.", "The polarisations' onsets lie close together: their spread, from where one reaches 1 per μm to where all do, is 0.07 eV.", "Up to 8 eV, the mean ε₂, smoothed by 0.1 eV, has peaks of 26 at 1.3 eV, 3.1 at 2.8 eV and 1.2 at 5.0 eV.", "Light of 589 nm lies above the direct gap, so the index there is the real part of a complex one, which we haven't tested and which can change fast with the wavelength. The mean index doesn't rise from 656 nm to 486, where it is 1.57 and 1.52, so it has no Abbe number.", "The mean indices, the absorption, its onsets and the efficiency are from n and k averaged over the three principal polarisations, whose permittivities are the eigenvalues of the complex tensor. The electronic permittivity is the mean of those eigenvalues in the static limit, and so needn't be the mean index squared. At 589 nm the three polarisations have indices of 1.35, 1.57 and 1.85, and coefficients 4πk/λ of 20, 5.7 and 81 per μm. Where the polarisations differ much, a real film or powder can be far from their mean, depending on its grains' size and orientation. Strong transitions at lower photon energies push at least one polarisation's ε₁ near or below zero there. Local fields and those transitions' lifetimes would move and weaken that resonance, so the values at this wavelength are only rough.", "Sunlight (AM1.5G) offers 52.1 mA/cm² above the band gap of 0.90 eV, of which a film 500 nm thick on a mirror, with no reflection at its front, absorbs 50.1 by direct transitions. With only the radiative loss of a perfect absorber with that gap, a film's efficiency would be 28.4%. That is as uncertain as the absorption near the edge.", "The shift exceeds the gap that it corrects, so the strength of the absorption near the edge is uncertain. Where that absorption is strong, the index is uncertain too, even at long wavelengths. In a magnet one shift for all transitions is crude, and those within an ion's own shell, which colour many such crystals, are missing. Its magnetic order, with its orbitals, has less symmetry than the given structure, and so adds to any difference between polarisations. Domains, or warmth, would average that part out.", "The order of its spins splits polarisations that the given structure makes alike, so the spread of the onsets is unsure, and the birefringence may owe something to that order.", "The remaining notes are on the crystal's structure and ground state.", "In r²SCAN, a gap as narrow as this crystal's is often half the real one, or less."]}, "run_times": {"this_property": ["HSE06 single point with band energies, 3 runs (20 atoms, 24 k-points, spin-polarised): from 68 s (bands at 6 k-points) to 2.2 min (bands at 9 k-points) on 16 vCPUs (Intel Xeon), summing to 5.0 min.", "PBEsol+U single point (20 atoms, 8 k-points, spin-polarised): 15 s on 4 vCPUs (Intel Xeon).", "HSE06 single point (20 atoms, 24 k-points, spin-polarised): 52 s on 16 vCPUs (Intel Xeon).", "r²SCAN single point with independent-particle optics (20 atoms, 300 k-points, 150-point k-mesh for the optics, 187 bands, k·p interpolation between the k-points, spin-polarised): 3.1 min on 16 vCPUs (Intel Xeon).", "r²SCAN single point with independent-particle optics (20 atoms, 300 k-points, 1 k-point for the optics, 24 empty bands, spin-polarised): 86 s on 16 vCPUs (Intel Xeon).", "Together these used 2.8 vCPU-hours."]}}